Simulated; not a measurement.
{"formula": "KTlSe3", "space_group": "Cmc2_1", "property": "refractive index and optical absorption", "method": {"name": "r²SCAN+rVV10 by independent particles, moved to HSE06's gap, without excitons, local fields, phonons or spin–orbit coupling", "program": "dft", "known_error": "In our tests on 54 crystals with direct gaps over 1.2 eV, it missed the refractive index measured below the gap by 3% on average, while Abbe numbers were about a quarter too high, and absorption near the edge was often only half the measured."}, "notes": ["Local fields, which are strong in a molecule or a molecular ion, would lower the index most along its bonds, and can halve the birefringence. If p, d or f levels of Tl form a band edge, spin–orbit coupling mixes them, which can brighten a weak or forbidden transition, though not one that parity forbids, and can shrink the spread between polarisations.", "The onsets share the error of HSE06's gap. In our tests on 56 compounds of Tl, Pb or Bi, HSE06 without spin–orbit coupling missed the measured gap by 0.5 eV on average, and was usually too wide.", "Coordinates of k are in the reciprocal axes of the conventional cell.", "The remaining notes are on the crystal's structure and ground state.", "Without spin–orbit coupling, a narrow gap in r²SCAN+rVV10 of a compound of Sb, Te, Hg or Tl can be too wide as well as too narrow.", "With spin–orbit coupling a gap in r²SCAN+rVV10 is usually too narrow, so it needn't be nearer the real one than the gap without."], "caution": "Some of these results are doubtful; see the notes after them.", "structure": {"cell": {"a": 7.554, "b": 10.294, "c": 7.491}, "sites": [["K", "4a", 0, 0.0964, 0], ["Tl", "4a", 0, 0.4228, 0.1972], ["Se", "4a", 0, 0.217, 0.5644], ["Se", "8b", 0.2438, 0.1598, 0.3741]], "relaxed_in": "r²SCAN+rVV10", "starting_structure": "a calculated one, made by putting other elements into a structure from the Materials Project or the Crystallography Open Database and relaxing it with the learned potential PET-OMat"}, "values": {"refractive_index_at_long_wavelengths": 3.01, "electronic_permittivity": 9.05, "refractive_index_at_589_nm": 3.45, "refractive_index_at_589_nm_by_polarisation": {"along a": 3.97, "along b": 2.9, "along c": 3.4}, "birefringence_at_long_wavelengths": 0.703, "birefringence_at_589_nm": 1.07, "abbe_number": null, "onset_of_direct_absorption_at_1_per_μm_eV": 1.06, "onset_above_band_gap_eV": 0.07, "onset_of_direct_absorption_at_10_per_μm_eV": 1.78, "direct_absorption_at_589_nm_per_μm": 17, "efficiency_of_an_ideal_solar_cell_0.5_μm_thick_by_direct_absorption_percent": 28.8}, "ground_state": {"method": "r²SCAN+rVV10", "program": "dft", "energy_above_hull_meV_per_atom": 22, "magnetic_order": "none"}, "notes_on_the_results": {"notes": ["Every transition is moved up by 0.38 eV, which makes the least direct gap 1.03 eV, as in HSE06. The band gap in HSE06 is 0.99 eV, and without phonons nothing is absorbed between the two.", "The transition across r²SCAN+rVV10's least direct gap, at a point near k = (0, 0.45, 0), is weak: its Kane energy 2|p|²/m is 0.76 eV, as a mean over polarisations (0.00 along a, 1.6 along b and 0.70 along c). The first transition at that point whose mean Kane energy is 1 eV or more lies 1.08 eV higher.", "Some polarisation reaches 1 per μm at 1.03 eV, and at 1.16 eV all of them do, a spread of 0.13 eV. By axis, it is first reached at 1.16 eV along a, 1.03 eV along b and 1.06 eV along c.", "Up to 8 eV, the mean ε₂, smoothed by 0.1 eV, has peaks of 8.8 at 2.9 eV, 8.9 at 3.7 eV and 7.2 at 4.9 eV.", "Light of 589 nm lies above the direct gap, so the index there is the real part of a complex one, which we haven't tested and which can change fast with the wavelength. The mean index doesn't rise from 656 nm to 486, where it is 3.39 and 3.08, so it has no Abbe number.", "Sunlight (AM1.5G) offers 49.1 mA/cm² above the band gap of 0.99 eV, of which a film 500 nm thick on a mirror, with no reflection at its front, absorbs 45.1. With only the radiative loss of a perfect absorber with that gap, a film's efficiency would be 28.8%.", "Spin–orbit coupling, which is left out, narrows the least direct gap by 0.19 eV, and may move the onsets by as much."]}, "run_times": {"this_property": ["HSE06 single point with band energies (10 atoms, 64 k-points, bands at 3 k-points): 41 s on 16 vCPUs (Intel Xeon).", "r²SCAN+rVV10 single point with independent-particle optics (10 atoms, 128 k-points, 64-point k-mesh for the optics, 122 bands, k·p interpolation between the k-points): 47 s on 4 vCPUs (AMD EPYC).", "r²SCAN+rVV10 single point with independent-particle optics (10 atoms, 128 k-points, 1 k-point for the optics, 17 empty bands): 33 s on 4 vCPUs (AMD EPYC).", "Together these used 16 vCPU-minutes."]}}